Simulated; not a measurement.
{"series": "Responses to fields and strains: Fluorite oxides with 2 Bi on cation sites and 1 anion vacancy, in a cell of 32 formula units, stress-free", "what_changes": "the host", "about": "These values are gathered from the members' own records, and the series may have further members that aren't given here. A pair of members is compared in the methods that have both. The methods disagree on it if two put it in opposite orders, each by more than any stated margin, and it's otherwise too close to tell if one is within that margin. Signs are counted likewise. A percentage is null where the mean size is within the margin. Agreement between methods doesn't show that they're right.", "quantities": [{"quantity": "the polar phase's mean static permittivity", "methods_and_checks": ["DFT, for one domain at 0 K, from structures that the learned potential PET-MAD proposed. Each functional has its own relaxations. Against measurements, the static permittivity of stress-free cells in r²SCAN+rVV10 had errors of −31 to +145% (8 values) in HfO2 and its alloys and −11 to +27% (6 values) in ZrO2 and its alloys."], "members": [{"member": "HfO2", "r²SCAN+rVV10": 22.0, "r²SCAN": 22.8, "PBEsol": 23.4, "LDA": 22.1, "HSE06": 22.0}, {"member": "ZrO2", "r²SCAN+rVV10": 26.0, "r²SCAN": 26.9, "PBEsol": 27.4, "LDA": 25.6, "HSE06": 26.0}], "agreement": {"margin": 0.3, "all methods": {"on_each_member's_sign": {"agree": 2, "disagree": 0}, "on_each_pair's_order": {"agree": 1, "disagree": 0}}, "r²SCAN against r²SCAN+rVV10": {"on_each_member's_sign": {"agree": 2, "disagree": 0}, "on_each_pair's_order": {"agree": 1, "disagree": 0}, "mean_difference": 0.85, "mean_absolute_difference_as_percent_of_the_mean_size": 3.5, "mean_absolute_difference_in_changes_between_members_as_percent_of_their_mean_size": 2.5}, "PBEsol against r²SCAN+rVV10": {"on_each_member's_sign": {"agree": 2, "disagree": 0}, "on_each_pair's_order": {"agree": 1, "disagree": 0}, "mean_difference": 1.4, "mean_absolute_difference_as_percent_of_the_mean_size": 5.8, "mean_absolute_difference_in_changes_between_members_as_percent_of_their_mean_size": 0.0}, "LDA against r²SCAN+rVV10": {"on_each_member's_sign": {"agree": 2, "disagree": 0}, "on_each_pair's_order": {"agree": 1, "disagree": 0}, "mean_difference": -0.15, "mean_absolute_difference_as_percent_of_the_mean_size": 1.0, "mean_absolute_difference_in_changes_between_members_as_percent_of_their_mean_size": 12.5}, "HSE06 against r²SCAN+rVV10": {"on_each_member's_sign": {"agree": 2, "disagree": 0}, "on_each_pair's_order": {"agree": 1, "disagree": 0}, "mean_difference": 0.0, "mean_absolute_difference_as_percent_of_the_mean_size": 0.0, "mean_absolute_difference_in_changes_between_members_as_percent_of_their_mean_size": 0.0}}}, {"quantity": "the polar phase's e33, in C/m²", "methods_and_checks": ["DFT, for one domain at 0 K, from structures that the learned potential PET-MAD proposed. Each functional has its own relaxations. Signs are for an axis along the polarisation, as counted from the fluorite structure. This quantity wasn't checked against measurements in HfO2 or ZrO2."], "members": [{"member": "HfO2", "r²SCAN+rVV10": -1.33, "r²SCAN": -1.24, "PBEsol": -1.28, "LDA": -1.4, "HSE06": -1.27}, {"member": "ZrO2", "r²SCAN+rVV10": -1.52, "r²SCAN": -1.36, "PBEsol": -1.44, "LDA": -1.65, "HSE06": -1.31}], "agreement": {"margin": 0.015, "all methods": {"on_each_member's_sign": {"agree": 2, "disagree": 0}, "on_each_pair's_order": {"agree": 1, "disagree": 0}}, "r²SCAN against r²SCAN+rVV10": {"on_each_member's_sign": {"agree": 2, "disagree": 0}, "on_each_pair's_order": {"agree": 1, "disagree": 0}, "mean_difference": 0.125, "mean_absolute_difference_as_percent_of_the_mean_size": 8.8, "mean_absolute_difference_in_changes_between_members_as_percent_of_their_mean_size": 36.8}, "PBEsol against r²SCAN+rVV10": {"on_each_member's_sign": {"agree": 2, "disagree": 0}, "on_each_pair's_order": {"agree": 1, "disagree": 0}, "mean_difference": 0.065, "mean_absolute_difference_as_percent_of_the_mean_size": 4.6, "mean_absolute_difference_in_changes_between_members_as_percent_of_their_mean_size": 15.8}, "LDA against r²SCAN+rVV10": {"on_each_member's_sign": {"agree": 2, "disagree": 0}, "on_each_pair's_order": {"agree": 1, "disagree": 0}, "mean_difference": -0.1, "mean_absolute_difference_as_percent_of_the_mean_size": 7.0, "mean_absolute_difference_in_changes_between_members_as_percent_of_their_mean_size": 31.6}, "HSE06 against r²SCAN+rVV10": {"on_each_member's_sign": {"agree": 2, "disagree": 0}, "on_each_pair's_order": {"agree": 1, "disagree": 0}, "mean_difference": 0.135, "mean_absolute_difference_as_percent_of_the_mean_size": 9.5, "mean_absolute_difference_in_changes_between_members_as_percent_of_their_mean_size": 78.9}}}, {"quantity": "the polar phase's d33 with its plane clamped, in pm/V", "methods_and_checks": ["DFT, for one domain at 0 K, from structures that the learned potential PET-MAD proposed. Each functional has its own relaxations. Signs are for an axis along the polarisation, as counted from the fluorite structure. This quantity wasn't checked against measurements in HfO2 or ZrO2."], "members": [{"member": "HfO2", "r²SCAN+rVV10": -3.53, "r²SCAN": -3.27, "PBEsol": -3.55, "LDA": -3.73, "HSE06": -3.32}, {"member": "ZrO2", "r²SCAN+rVV10": -4.34, "r²SCAN": -3.84, "PBEsol": -4.24, "LDA": -4.72, "HSE06": -3.57}], "agreement": {"margin": 0.05, "all methods": {"on_each_member's_sign": {"agree": 2, "disagree": 0}, "on_each_pair's_order": {"agree": 1, "disagree": 0}}, "r²SCAN against r²SCAN+rVV10": {"on_each_member's_sign": {"agree": 2, "disagree": 0}, "on_each_pair's_order": {"agree": 1, "disagree": 0}, "mean_difference": 0.38, "mean_absolute_difference_as_percent_of_the_mean_size": 9.7, "mean_absolute_difference_in_changes_between_members_as_percent_of_their_mean_size": 29.6}, "PBEsol against r²SCAN+rVV10": {"on_each_member's_sign": {"agree": 2, "disagree": 0}, "on_each_pair's_order": {"agree": 1, "disagree": 0}, "mean_difference": 0.04, "mean_absolute_difference_as_percent_of_the_mean_size": 1.5, "mean_absolute_difference_in_changes_between_members_as_percent_of_their_mean_size": 14.8}, "LDA against r²SCAN+rVV10": {"on_each_member's_sign": {"agree": 2, "disagree": 0}, "on_each_pair's_order": {"agree": 1, "disagree": 0}, "mean_difference": -0.29, "mean_absolute_difference_as_percent_of_the_mean_size": 7.4, "mean_absolute_difference_in_changes_between_members_as_percent_of_their_mean_size": 22.2}, "HSE06 against r²SCAN+rVV10": {"on_each_member's_sign": {"agree": 2, "disagree": 0}, "on_each_pair's_order": {"agree": 1, "disagree": 0}, "mean_difference": 0.49, "mean_absolute_difference_as_percent_of_the_mean_size": 12.5, "mean_absolute_difference_in_changes_between_members_as_percent_of_their_mean_size": 69.1}}}, {"quantity": "the monoclinic phase's mean static permittivity", "methods_and_checks": ["DFT, for one domain at 0 K, from structures that the learned potential PET-MAD proposed. Each functional has its own relaxations. Against measurements, the static permittivity of stress-free cells in r²SCAN+rVV10 had errors of −31 to +145% (8 values) in HfO2 and its alloys and −11 to +27% (6 values) in ZrO2 and its alloys."], "members": [{"member": "HfO2", "r²SCAN+rVV10": 18.2, "r²SCAN": 18.5, "PBEsol": 19.1, "LDA": 18.3, "HSE06": 17.8}, {"member": "ZrO2", "r²SCAN+rVV10": 20.8, "r²SCAN": 21.1, "PBEsol": 21.6, "LDA": 20.4, "HSE06": 20.3}], "agreement": {"margin": 0.2, "all methods": {"on_each_member's_sign": {"agree": 2, "disagree": 0}, "on_each_pair's_order": {"agree": 1, "disagree": 0}}, "r²SCAN against r²SCAN+rVV10": {"on_each_member's_sign": {"agree": 2, "disagree": 0}, "on_each_pair's_order": {"agree": 1, "disagree": 0}, "mean_difference": 0.3, "mean_absolute_difference_as_percent_of_the_mean_size": 1.5, "mean_absolute_difference_in_changes_between_members_as_percent_of_their_mean_size": 0.0}, "PBEsol against r²SCAN+rVV10": {"on_each_member's_sign": {"agree": 2, "disagree": 0}, "on_each_pair's_order": {"agree": 1, "disagree": 0}, "mean_difference": 0.85, "mean_absolute_difference_as_percent_of_the_mean_size": 4.4, "mean_absolute_difference_in_changes_between_members_as_percent_of_their_mean_size": 3.8}, "LDA against r²SCAN+rVV10": {"on_each_member's_sign": {"agree": 2, "disagree": 0}, "on_each_pair's_order": {"agree": 1, "disagree": 0}, "mean_difference": -0.15, "mean_absolute_difference_as_percent_of_the_mean_size": 1.3, "mean_absolute_difference_in_changes_between_members_as_percent_of_their_mean_size": 19.2}, "HSE06 against r²SCAN+rVV10": {"on_each_member's_sign": {"agree": 2, "disagree": 0}, "on_each_pair's_order": {"agree": 1, "disagree": 0}, "mean_difference": -0.45, "mean_absolute_difference_as_percent_of_the_mean_size": 2.3, "mean_absolute_difference_in_changes_between_members_as_percent_of_their_mean_size": 3.8}}}]}